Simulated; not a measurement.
{"formula": "K3BAs2", "space_group": "C2/c", "property": "point defect", "of": {"defect": "B on As's site"}, "method": {"name": "DD-RSH-CAM supercell at one k-point, with the atoms held where r²SCAN+rVV10 left them after a search in PBEsol, and corrected for its size", "program": "VASP 6.6.1, with our DFT code for the band gap and the permittivities, and pydefect 0.10.1 for the correction"}, "notes": ["Charges from +2 to −2 were calculated, in a supercell of 48 atoms whose images lie 10.5 Å apart. There, at one mean-value k-point, away from Γ, VASP relaxed 14 defect structures with PBEsol, and then, with r²SCAN+rVV10, the best at each charge that the defect held. A relaxation stops, often at its first step in the second functional, once it is predicted to gain under 4 meV more in the first or 8 meV in the second, and that gain is counted. One that runs out of steps may have up to 50 meV left. The size correction (after Kumagai and Oba) uses a static permittivity of 6.6 to 11.4 by axis.", "VASP then ran DD-RSH-CAM on four of the defect's structures and on the perfect cell, with the atoms held. Those are the states that were stable in r²SCAN or might become so, and the hybrid hasn't tested any other charge. The valence-band top is the perfect cell's highest level, moved by r²SCAN's step from its k-point to the true top, and the gap of 2.8 eV is DD-RSH-CAM's by our DFT code. DD-RSH-CAM's share of exact exchange falls from 100% at short range to 23% at long range, which is the inverse of the crystal's electronic permittivity, and is half way between at 0.4 Å.", "Each charge's spin was chosen at a k-point that splits degenerate levels, and in PBEsol unless another came close there, so a higher one may be the true one. Only the nearest neighbours are listed, so longer bonds may be left out.", "The remaining notes are on the crystal's structure and ground state.", "The gap in r²SCAN+rVV10 is typically 20 to 30% too narrow, by our tests."], "values": {"host_band_gap_eV": 2.81, "stable_charges": [0, -1], "transition_levels": [{"charges": "0/-1", "above_valence_band_eV": 2.01, "below_conduction_band_eV": 0.79}]}, "structure": {"cell": {"a": 9.483, "b": 8.987, "c": 9.194, "beta": 111.88}, "sites": [["K", "4e", 0, 0.1475, 0.25], ["K", "8f", 0.2025, 0.4467, 0.982], ["B", "4e", 0, 0.7838, 0.25], ["As", "8f", 0.1324, 0.2214, 0.6424]], "relaxed_in": "r²SCAN+rVV10", "starting_structure": "a calculated one from the Materials Project"}, "ground_state": {"method": "r²SCAN+rVV10", "program": "our DFT code", "energy_above_hull_meV_per_atom": 0, "magnetic_order": "none"}, "notes_on_the_results": {"notes": ["As the Fermi level rises through the gap, the defect's charge goes from 0 to −1. (0/−1) lies 2.01 eV above the valence-band top and 0.79 eV below the conduction-band bottom. No positive state was found to be stable in the gap.", "Counting from the valence-band top, the study from r²SCAN+rVV10's energies, in HSE06's gap of 2.1 eV, has (0/−1) unsettled at 1.25 eV. That study's energy at a charge of −1 isn't plain r²SCAN's, whose self-interaction tends to spread a carrier. The trapped hole's energy is taken from its orbital, as calculated in the same structure without that carrier.", "At a charge of −1, with one unpaired electron and 73% of the atoms' spin on two B and one As, it has 1 B at 1.55 Å, where As had 1 B at 1.87 Å. At a charge of 0, with two unpaired electrons and 68% of the atoms' spin on one B and one As, it has 1 B at 1.58 Å, where As had 1 B at 1.87 Å.", "With self-interaction taken out, the study in r²SCAN traps a hole 2.50 eV from the valence-band top, at a charge of −1. Methods can differ by half an eV or more on such a carrier, even on one structure."], "on_the_method": {"known_error": "This sort of defect wasn't checked systematically, but donors' levels deeper than 0.1 eV were 0.4 eV from measured ones on average, and anion vacancies' 0.2 eV."}}, "run_times": {"this_property": ["Our DFT code, r²SCAN DFPT permittivity and Born charges with their ground state (12 atoms, 45 k-points, further k-points of its own for the field's response): 22 s on 16 vCPUs (AMD EPYC).", "Our DFT code, RPA@r²SCAN dielectric matrix at one q-point with its ground state (12 atoms, 2 k-points, 1,517 empty bands, 150 eV screening cutoff): 48 s on 16 vCPUs (AMD EPYC).", "Our DFT code, DD-RSH-CAM single point (12 atoms, 45 k-points): 2.9 min on 16 vCPUs (AMD EPYC).", "Our DFT code, DD-RSH-CAM's screened stand-in single point with band energies (12 atoms, 45 k-points, bands at 3 k-points): 3.6 min on 16 vCPUs (AMD EPYC).", "Our DFT code, r²SCAN single point, 2 runs (12 atoms): 8 s (32 k-points) and 21 s (128 k-points) on 4 vCPUs (AMD EPYC).", "Our DFT code, r²SCAN single point with band energies (12 atoms, 32 k-points, bands at 72 k-points): 10 s on 16 vCPUs (AMD EPYC).", "Our DFT code, r²SCAN single point with band energies, 2 runs (12 atoms, 32 k-points): 11 s (bands at 15 k-points) and 15 s (bands at 21 k-points) on 4 vCPUs (AMD EPYC).", "Our DFT code, HSE06 single point with band energies (12 atoms, 45 k-points, bands at 4 k-points): 2.8 min on 16 vCPUs (AMD EPYC).", "Our DFT code, r²SCAN single point with band energies (12 atoms, 75 k-points, bands at 4 k-points): 11 s on 4 vCPUs (AMD EPYC).", "Our DFT code, r²SCAN DFPT Γ-point phonons, permittivity and Born charges with their ground state (12 atoms, 45 k-points, further k-points of its own for the field's response): 36 s on 16 vCPUs (AMD EPYC).", "pydefect, finite-size charge corrections, 23 runs: 2 to 4 s each on 4 vCPUs, summing to 57 s.", "Its runs, timed or not, include those on the perfect crystal, and the semilocal search for the defect's structures."]}}